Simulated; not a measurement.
{"formula": "MgIn2Se4", "space_group": "R-3m", "property": "large polarons", "method": {"name": "r²SCAN+rVV10, by Fröhlich's model and Feynman's solution of it, from the band masses, the Born charges and the vibrations at Γ, with the response to a field in r²SCAN", "program": "dft", "known_error": "In our tests on six simple semiconductors and halides, the electrons' coupling lay within 20% of the value that follows from measurements in five (listed by Devreese, arXiv:cond-mat/0004497) and was half of it in CuCl (whose measured phonon we took from memory), and holes, edges of d or f bands and compounds of Pb, Bi or Po weren't tested."}, "notes": ["Spin–orbit coupling is left out. Where an edge is made of the levels of In or Se, other than s levels, it can change that carrier's mass severalfold, and the other values change with the mass.", "Masses are in electron masses, at the polar phonons' energy from each band edge, and α is the Fröhlich coupling. The model leaves out short-range forces, which can trap a carrier whatever its α.", "Here k is in the reciprocal vectors of the cell that is given."], "caution": "Some of these results are doubtful; see the notes after them.", "values": {"electron_frohlich_coupling": null, "electron_polaron_binding_meV": null, "electron_polaron_mass_m_e": null, "hole_frohlich_coupling": null, "hole_polaron_binding_meV": null, "hole_polaron_mass_m_e": null, "mean_longitudinal_polar_phonon_meV": null}, "structure": {"cell": {"a": 4.067, "c": 39.796}, "sites": [["Mg", "3a", 0, 0, 0], ["In", "6c", 0, 0, 0.2366], ["Se", "6c", 0, 0, 0.1273], ["Se", "6c", 0, 0, 0.2994]], "relaxed_in": "r²SCAN+rVV10", "starting_structure": "a calculated one from the Materials Project"}, "ground_state": {"method": "r²SCAN+rVV10", "program": "dft", "energy_above_hull_meV_per_atom": 0, "magnetic_order": "none"}, "notes_on_the_results": {"notes": ["A polar vibration is so soft that the coupling depends on small errors in the forces. The lowest polar one lies at 31 cm⁻¹, and its kinetic energy is 68% Se, 21% In and 11% Mg. Adding (2.5 meV)² to the square of each vibration's energy changes the coupling by more than our limit of 8%.", "ε∞ is 6.34 and ε₀ is 10.3, and 1/ε∞ − 1/ε₀, as a mean over directions, is 0.0599. The longitudinal polar modes that screen most lie between 4 and 36 meV. One mean stands for them only roughly. Of all this, only ε∞ counts as a value.", "Electrons, at Γ: the conductivity mass is 0.13, and α uses ⟨√m⟩² = 0.13. Summed over the polar modes, α is 0.57, and with a mean phonon of 23 meV the length √(ħ/2mω) is 35.4 Å. The polaron is bound by 13.1 meV, and its mass is 0.15. None of these numbers for the electrons counts as a value, since they rest on that soft vibration.", "Holes, at a point near k = (0, 0.09, 0.44): the conductivity mass is 1.9, and α uses ⟨√m⟩² = 3.1. Summed over the polar modes, α is 2.60, and with a mean phonon of 23 meV the length √(ħ/2mω) is 7.4 Å. The polaron is bound by 61.5 meV, and its mass is 4.3. With the band's anisotropy, the coupling is taken to add to the polaron's mass as α = 3.64 would in a round band. By direction and band, the masses run from about 0.82 to 25 or more, so one mass stands for them only roughly. None of these numbers for the holes counts as a value, since they rest on that soft vibration.", "With so narrow a calculated gap, ε∞ and a light band's mass can be far off, and the polarons' values with them.", "The remaining notes are on the crystal's structure and ground state.", "At its size, the gap in r²SCAN+rVV10 is typically 20 to 40% too narrow, by our tests, and can be under half the real one."]}, "run_times": {"this_property": ["r²SCAN+rVV10 finite-difference Γ-point phonons with their ground state (7 atoms, 128 k-points): 26 s on 16 vCPUs (AMD EPYC).", "r²SCAN DFPT permittivity and Born charges with their ground state (7 atoms, 128 k-points, 432-point k-mesh for the density and further k-points of its own for the field's response): 46 s on 16 vCPUs (AMD EPYC).", "r²SCAN+rVV10 single point with band energies, 2 runs (7 atoms, 128 k-points): 6 s (bands at 1 k-point) and 10 s (bands at 56 k-points) on 4 vCPUs (AMD EPYC).", "r²SCAN+rVV10 single point with band energies (7 atoms, 128 k-points, bands at 197 k-points): 8 s on 16 vCPUs (AMD EPYC).", "Together these used 22 vCPU-minutes."]}}